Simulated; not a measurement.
{"material": "amorphous Al₄₁Si₂₆Mg₁₉Sr₁₄ oxide", "nominal_atomic_percent": {"Al": 16.63, "Mg": 7.71, "O": 59.43, "Si": 10.55, "Sr": 5.68}, "how_its_cells_were_made": "The learned potential PET-MAD-S 1.6 cooled 6 melts of about 98 atoms (starting temperature 3700 to 4100 K) at 81 to 89 K/ps, with its pressure corrected to DFT's, to 45% of their starting temperature, and then to 300 K in a few ps. VASP, in r²SCAN+rVV10 without spin, then relaxed each glass's atoms and volume at 0 K. Springs kept the hot anions from pairing. So fast a quench leaves more disorder than a real glass has, and the composition may really crystallise or unmix.", "cell": "Number 5 of 6. One cell's values scatter about the glass's.", "atoms_in_the_cell": {"Al": 16, "Mg": 7, "O": 57, "Si": 10, "Sr": 6}, "structure": {"method": "A learned potential's quench, last relaxed in r²SCAN+rVV10 by our DFT code.", "cubic_cell_side_angstrom": 10.852, "positions_angstrom": {"Al": [[2.02, 10.08, 6.84], [9.23, 6.64, 10.45], [1.56, 9.6, 2.38], [1.13, 3.29, 9.36], [0.38, 7.91, 5.19], [5.07, 8.93, 5.64], [7.95, 9.1, 1.28], [8.78, 6.54, 6.14], [4.68, 0.56, 6.28], [4.08, 10.22, 0.84], [6.83, 5.48, 3.69], [5.45, 7.83, 2.53], [7.29, 5.17, 8.58], [8.92, 3.5, 6.43], [1.05, 6.6, 2.6], [0.0, 8.61, 0.21]], "Mg": [[8.86, 7.35, 3.1], [2.45, 3.57, 3.36], [10.11, 8.65, 7.9], [0.88, 4.76, 6.1], [1.6, 6.32, 8.7], [10.37, 2.37, 4.07], [4.12, 7.08, 10.75]], "O": [[7.68, 9.78, 10.57], [6.12, 2.04, 3.51], [1.31, 4.46, 8.09], [10.4, 3.52, 5.6], [10.01, 8.69, 4.09], [10.16, 3.26, 2.31], [5.53, 2.15, 6.09], [2.19, 5.31, 2.16], [3.66, 9.81, 6.24], [8.55, 8.03, 6.95], [4.2, 5.09, 0.34], [1.97, 10.03, 3.99], [7.14, 7.87, 2.15], [10.34, 2.9, 9.73], [6.08, 10.27, 6.21], [7.81, 6.58, 9.47], [8.45, 1.32, 10.2], [5.96, 4.4, 4.77], [1.08, 8.07, 1.56], [9.8, 0.53, 4.46], [7.95, 2.7, 5.2], [1.71, 0.77, 6.03], [1.44, 1.85, 3.55], [5.35, 7.45, 6.55], [8.35, 10.14, 2.6], [4.89, 8.46, 4.02], [4.54, 8.5, 1.15], [7.9, 4.75, 2.44], [1.59, 7.25, 4.12], [3.18, 6.25, 7.43], [2.14, 10.22, 8.57], [0.75, 8.88, 6.6], [2.23, 6.44, 10.53], [3.83, 1.01, 4.43], [4.22, 0.08, 10.11], [7.95, 6.45, 4.59], [10.57, 6.45, 5.98], [3.98, 1.17, 7.77], [7.64, 3.76, 9.61], [1.72, 3.84, 0.09], [3.92, 2.73, 2.36], [2.53, 4.27, 5.15], [9.59, 5.17, 0.43], [5.41, 6.07, 2.83], [5.59, 5.26, 8.05], [2.14, 1.84, 9.43], [8.98, 10.24, 8.37], [9.32, 7.95, 0.88], [4.99, 0.27, 2.03], [4.83, 7.59, 9.1], [8.31, 5.05, 7.09], [10.36, 10.24, 10.55], [2.39, 10.46, 1.16], [0.01, 10.4, 2.25], [10.65, 7.52, 9.58], [8.75, 2.33, 7.73], [10.27, 5.94, 2.78]], "Si": [[4.69, 6.64, 7.82], [8.91, 10.64, 9.92], [8.81, 2.65, 9.32], [9.5, 4.69, 1.97], [6.37, 2.85, 4.91], [9.75, 10.21, 3.39], [4.66, 1.47, 3.02], [2.13, 0.71, 4.48], [3.11, 0.58, 9.04], [2.6, 5.09, 0.54]], "Sr": [[3.77, 6.25, 4.72], [8.29, 0.35, 6.25], [5.95, 3.76, 1.11], [0.72, 1.52, 0.91], [6.8, 8.79, 8.43], [3.7, 3.58, 7.2]]}}, "density": {"method": "The volume that VASP's r²SCAN+rVV10 gave after the learned potential's quench.", "known_error": "It was 4% from the measured density (root mean square) in 45 oxide glasses and dense films.", "g_per_cm3": 3.01}, "thermal_conductivity": {"method": "Calculated by the harmonic theory of Allen and Feldman, in r²SCAN+rVV10 without spin, by our plane-wave PAW DFT code. That relaxed the cell's atoms again at its volume, to 0.003 eV/Å, and found its force constants by perturbation theory, at 500 eV and Γ. They were interpolated to 4×4×4 wavevectors, with the long-ranged forces of the Born charges. A mode's diffusivity sums its couplings to the others by the heat flux, and we gave that sum's delta function a Gaussian's standard deviation of 1.4 meV, which is four spacings of the lower half of the modes. The modes have Bose–Einstein statistics, and the structure is frozen at every temperature. Anharmonicity, the long free paths of sound waves, any electrons' heat and a film's interfaces are left out.", "known_error": "It usually reads low, and it failed its check on films. For about 55 bulk oxide glasses at room temperature, it gave a median 0.8 of the measured value, and 0.65 to 1.1 for eight in ten. About a quarter of those were measured as diffusivities, which we multiplied by our own heat capacities. For 19 oxide and nitride films the median was 0.8 too, but that range was 0.5 to 1.6, and it predicted the changes between one laboratory's films no better than assuming none. In–Zn and In–Ga–Zn oxides read 0.45 to 0.75, and no oxide of Hf or Zr could be checked. Other temperatures are nearly unchecked, and the cold values can be much lower still, as Si₃N₄'s was at 100 K.", "at_300_k_w_per_m_k": 0.91, "along_x_y_and_z_at_300_k_w_per_m_k": [0.772, 1.01, 0.948], "by_temperature_w_per_m_k": {"100 K": 0.434, "150 K": 0.623, "200 K": 0.753, "250 K": 0.844, "300 K": 0.91, "400 K": 0.995, "500 K": 1.04, "600 K": 1.08}}, "dielectric_response": {"method": "Perturbation theory in r²SCAN+rVV10 by our DFT code, on a shifted 2×2×2 mesh, with the ions' part from the harmonic modes at Γ. One soft mode can dominate that part in a cell.", "known_error": "These weren't themselves checked against measurements. In 356 oxide cells both constants were a median 2% above those of a method in VASP, whose static constant erred by about 25% against measured oxides. That one was 1.6 to 1.8 times too high for five of nine films with much La or Zr, and only 0.4 to 0.6 of the four highest measured constants, those of Nb₂O₅, SrTa₂O₆, LaLuO₃ and a bismuth borate.", "electronic_dielectric_constant": 2.58, "static_dielectric_constant": 7.01, "mean_born_charges_e": {"Al": 2.58, "Mg": 1.95, "O": -1.74, "Si": 2.98, "Sr": 2.42}}, "run_times": ["r²SCAN+rVV10 relaxation, perturbation theory with a field and Allen–Feldman sums in our DFT code (96 atoms): 411 s on 16 vCPUs (AMD EPYC)."]}